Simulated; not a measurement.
{"formula": "Li3GdSb2", "space_group": "P-3m1", "property": "lattice thermal conductivity", "of": {"temperature_K": 600}, "method": {"name": "the phonons' Boltzmann equation with three-phonon, four-phonon and isotope scattering but none by spins, and wave-like tunnelling between branches, on forces from r²SCAN", "program": "The DFT code, phono3py 4.13 and FourPhonon 1.3, with our own scripts for the force constants", "known_error": "In our test of r²SCAN near 300 K on 7 crystals with such strongly damped phonons, it was typically a factor of 1.4 from the measured value, and mostly too low. None of those was a metal or a magnet, or held hydrogen."}, "notes": ["The crystal is taken as perfectly ordered, and any mixing of its elements on one kind of site, as in a solid solution, would usually lower the conductivity, and greatly if their masses differ widely.", "The conductivity is a mean over directions, for the perfect lattice as it is at 0 K, whether or not that survives to this temperature.", "The force constants were fitted to the forces in 62 randomly displaced supercells, without the long-range forces of Born charges, for which the crystal's gap in r²SCAN is too narrow.", "The strongest bonds set the cubic forces' share, which says little of a loosely held atom.", "The carriers' medians are weighted by the heat that each mode carries, and that of the free path needn't be the product of the other two. These medians follow whichever modes still carry the heat, so more scattering can raise them.", "Branches are counted from the lowest at each wavevector.", "The phonons' mesh has 2,025 wavevectors, and a listed mode's share of the heat is that of all its equivalent wavevectors together. The modes nearest Γ also stand for the longer waves that the mesh misses, so their shares, and those of the lowest frequencies, depend on the mesh. The four-phonon rates are sampled at random, so the lifetime and share of a mode that is scattered mostly that way can be far off.", "Tunnelling between branches is in the conductivity, and is left out of the shares of the heat and of the medians.", "The heat capacity and the diffusivity too are the vibrations' alone.", "Wavevectors q are in the reciprocal axes of the conventional cell.", "The values leave out spin–orbit coupling.", "The remaining notes are on the crystal's structure and ground state.", "With spin–orbit coupling a gap in r²SCAN is usually too narrow, so it needn't be nearer the real one than the gap without.", "r²SCAN can choose the wrong magnetic order, or give one to a crystal that really has none."], "caution": "Some of these results are doubtful; see the notes after them.", "values": {"conductivity_W_per_m_K": 2.2, "conductivity_by_axis_W_per_m_K": {"a": 2.3, "b": 2.3, "c": 2.1}, "isotopically_pure_conductivity_W_per_m_K": 2.2, "conductivity_in_100_nm_grains_W_per_m_K": 1.7, "conductivity_by_axis_within_one_100_nm_grain_W_per_m_K": {"a": 1.9, "b": 1.9, "c": 1.4}, "frequency_below_which_heat_is_carried_in_100_nm_grains_cm-1": {"50%": 52, "90%": 90}, "percent_of_heat_by_the_lowest_three_branches_in_100_nm_grains": 88, "lattice_thermal_diffusivity_mm2_per_s": 1.2, "isochoric_heat_capacity_MJ_per_m3_K": 1.87, "heat_carriers": {"median_free_path_nm": 22, "median_speed_km_per_s": 2.1, "median_lifetime_ps": 10, "percent_of_heat_capacity_that_carries_half_the_heat": 1.4}, "frequency_below_which_heat_is_carried_cm-1": {"50%": 47, "90%": 77}, "percent_of_heat_by_frequency_cm-1": {"0 to 20": 8, "20 to 40": 27, "40 to 60": 37, "60 to 80": 19, "80 to 100": 4, "100 to 120": 3, "over 120": 3}, "percent_of_heat_by_branch": {"1": 33, "2": 29, "3": 29, "4": 2, "5": 2, "6": 1, "7 to 18": 4}, "modes_that_carry_the_most_heat": [{"branch": 3, "at": "q = (0, 0, 1/9)", "equivalent_wavevectors": 2, "frequency_cm-1": 20, "speed_km_per_s": 4.0, "lifetime_ps": 100, "percent_of_heat": 4.3}, {"branch": 2, "at": "q = (0, 1/15, 1/9)", "equivalent_wavevectors": 6, "frequency_cm-1": 19, "speed_km_per_s": 2.6, "lifetime_ps": 51, "percent_of_heat": 2.3}, {"branch": 3, "at": "q = (1/15, 0, 0)", "equivalent_wavevectors": 6, "frequency_cm-1": 24, "speed_km_per_s": 4.2, "lifetime_ps": 16, "percent_of_heat": 2.2}, {"branch": 3, "at": "q = (1/15, 0, 1/9)", "equivalent_wavevectors": 6, "frequency_cm-1": 28, "speed_km_per_s": 3.6, "lifetime_ps": 22, "percent_of_heat": 2.0}, {"branch": 3, "at": "q = (1/15, 1/15, 1/9)", "equivalent_wavevectors": 12, "frequency_cm-1": 44, "speed_km_per_s": 3.6, "lifetime_ps": 10, "percent_of_heat": 1.6}, {"branch": 1, "at": "q = (1/15, 0, 1/9)", "equivalent_wavevectors": 6, "frequency_cm-1": 20, "speed_km_per_s": 2.8, "lifetime_ps": 26, "percent_of_heat": 1.4}, {"branch": 1, "at": "q = (1/15, 1/15, 1/9)", "equivalent_wavevectors": 12, "frequency_cm-1": 25, "speed_km_per_s": 2.7, "lifetime_ps": 17, "percent_of_heat": 1.4}, {"branch": 2, "at": "q = (1/15, 1/15, 1/9)", "equivalent_wavevectors": 12, "frequency_cm-1": 29, "speed_km_per_s": 2.9, "lifetime_ps": 13, "percent_of_heat": 1.2}], "heat_capacity_weighted_anharmonic_linewidth_percent_of_frequency": 6.8, "that_linewidth_without_four_phonon_scattering_percent": 2.9, "cubic_forces_at_classical_thermal_displacements_percent_of_harmonic": 28, "four_phonon_percent_of_heat_carrying_phonons_scattering": 24, "tunnelling_percent_of_conductivity": 7}, "structure": {"cell": {"a": 4.551, "c": 7.237}, "sites": [["Li", "1a", 0, 0, 0], ["Li", "2d", "1/3", "2/3", 0.1466], ["Gd", "1b", 0, 0, 0.5], ["Sb", "2d", "1/3", "2/3", 0.7503]], "relaxed_in": "r²SCAN", "starting_structure": "a calculated one, made by putting other elements into a structure from the Materials Project or the Crystallography Open Database and relaxing it with the learned potential PET-OMat"}, "ground_state": {"method": "r²SCAN", "program": "dft", "energy_above_hull_meV_per_atom": 0, "magnetic_order": "antiferromagnetic"}, "notes_on_the_results": {"notes": ["The forces are those of the antiferromagnetic state that was calculated, at 0 K. Its spins then have less symmetry than the crystal, so the fit averages the force constants over their domains, and misses the harmonic forces by 1.7%. Heat that the spins carry is left out, and so is their scattering of phonons. That scattering would lower the lattice's part, above all where the spins are disordered. In our test at 300 K, MnF₂, MnO and MnTe, and NiO and Fe₂O₃ with a U, came out at 0.7 to 1.4 times their measured conductivities, but Cr₂O₃ at 3.4 times.", "The conductivity would be 34% higher without four-phonon scattering, and 3% higher in the relaxation-time approximation.", "Our own correction for the longest sound waves, which phono3py's mesh samples poorly, gives 8% of the conductivity.", "The grains' walls are taken to scatter every phonon. The conductivity in grains includes 0.15 W/(m K) of tunnelling, which was calculated again with the walls' scattering added to the modes' widths. The values by axis within one grain include tunnelling.", "Tunnelling isn't calculated again for the mean values without four-phonon scattering and with one isotope of each element, but is held at 0.15 W/(m K).", "By the fitted force constants, the lowest optical mode at Γ is 94 cm⁻¹, moving the atoms mostly perpendicular to c, with 97% of its kinetic energy on Sb; and the lowest mode of the waves that double the cell, at A, is 43 cm⁻¹, moving the atoms mostly perpendicular to c, with 53% of its kinetic energy on Gd and 46% on Sb. A mode can be low because its atoms are heavy, so these shares needn't show which atom is held most loosely.", "At 600 K its phonons are strongly damped. Heat then also shifts their frequencies, which is left out, and can change the value by a third or more.", "A separate calculation of its harmonic spectrum, by frozen waves, found no imaginary mode at its own wavevectors.", "The remaining notes are on the crystal's structure and ground state.", "In r²SCAN, a gap as narrow as this crystal's is often half the real one, or less."]}, "run_times": {"this_property": ["Drawing of randomly displaced supercells: 1 s on 4 vCPUs (AMD EPYC).", "r²SCAN single point, 66 runs (spin-polarised): from 38 s (48 atoms, 18 k-points) to 4.7 min (60 atoms, 3×3×3 k-mesh) on 16 vCPUs, summing to 1.9 h.", "phono3py and FourPhonon, phonon Boltzmann transport with three-phonon scattering and randomly sampled four-phonon processes, after a fit of force constants to given forces (6 atoms, 2,025 three-phonon q-points): 3.1 min on 16 vCPUs (AMD EPYC).", "Together these used 31 vCPU-hours."]}}